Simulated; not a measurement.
{"formula": "C7H6CuN4", "space_group": "Cmcm", "property": "orbital make-up of the electronic states", "method": {"name": "r²SCAN+rVV10, with Löwdin's projections of the states", "program": "our DFT code", "known_error": "In our tests on 61 crystals, our DFT code and VASP agreed within 0.05 eV on a centre and 1 point on a share nine times in ten, but another choice of orbitals often changes a share by 10 to 60% of itself, and typically moves a centre by 0.1 eV, or by 0.3 for an early metal's d and 0.7 for a metal's p."}, "notes": ["Our DFT code projects the states on free atoms' orbitals, made orthogonal by Löwdin's method, and our own script averages over energy, so counts and shares are approximate.", "A shell's centre is the mean energy of the middle 80% of its filled states, over all its element's atoms, and its marks are the means around their 10% and 90% points. Its count includes its share of the bonds, so a formally empty shell has one too.", "What a shell has below the lowest energy that is counted, as in the 2s bands of N, O and F, is left out, so its count can be short.", "Energies are from the valence-band top, and states are counted down to −12 eV. A shell may have gaps between its marks, so its centre is a mean and needn't be a level. Weight in a distant band can pull a mark far out, and the centre too.", "The shares of the highest filled and the lowest empty state are means over any states that are degenerate with them. Those within 0.3 eV can differ, since a flatter band nearby can outweigh that state.", "The rest of the states lies in shells that aren't named, such as most elements' outer s, or in no orbital, as between the atoms. Most metals' empty p shells aren't projected on, so their neighbours' counts and shares take in part of that weight.", "The remaining notes are on the crystal's structure and ground state.", "Without a U, the gap in r²SCAN+rVV10 of a compound with moments on an open d shell can be several times too narrow.", "r²SCAN+rVV10 can choose the wrong magnetic order, or give one to a crystal that really has none."], "values": {"filled_shells": {"Cu 3d": {"electrons_per_atom": 9.3, "centre_eV": -2.8, "lower_mark_eV": -5.0, "upper_mark_eV": -1.4}, "C 2p": {"electrons_per_atom": 2.8, "centre_eV": -5.11, "lower_mark_eV": -9.8, "upper_mark_eV": -1.0}, "N 2p": {"electrons_per_atom": 3.4, "centre_eV": -4.81, "lower_mark_eV": -9.3, "upper_mark_eV": -0.9}, "H 1s": {"electrons_per_atom": 0.7, "centre_eV": -6.49, "lower_mark_eV": -9.8, "upper_mark_eV": -3.8}}, "shares_within_0.3_eV_of_the_valence_band_top_percent": {"N 2p": 39, "Cu 3d": 35, "C 2p": 8, "H 1s": 1, "the rest": 17}, "shares_within_0.3_eV_of_the_conduction_band_bottom_percent": {"Cu 3d": 53, "N 2p": 25, "C 2p": 4, "H 1s": 1, "the rest": 17}, "shares_of_the_highest_filled_state_percent": {"N 2p": 40, "Cu 3d": 32, "C 2p": 9, "H 1s": 1, "the rest": 18}, "shares_of_the_lowest_empty_state_percent": {"Cu 3d": 54, "N 2p": 25, "C 2p": 4, "H 1s": 1, "the rest": 16}}, "structure": {"cell": {"a": 8.863, "b": 11.738, "c": 7.28}, "sites": [["Cu", "4a", 0, 0, 0], ["C", "4c", 0, 0.2652, 0.25], ["C", "8g", 0.1417, 0.3348, 0.25], ["C", "16h", 0.2219, 0.376, 0.0996], ["N", "16h", 0.1576, 0.0645, 0.6576], ["H", "8f", 0, 0.2095, 0.1289], ["H", "16h", 0.1994, 0.3665, 0.5454]], "relaxed_in": "r²SCAN+rVV10", "starting_structure": "a measured one from the Crystallography Open Database"}, "ground_state": {"method": "r²SCAN+rVV10", "program": "our DFT code", "energy_above_hull_meV_per_atom": 271, "magnetic_order": "antiferromagnetic"}, "run_times": {"this_property": ["Our DFT code, r²SCAN+rVV10 single point with density of states (36 atoms, 4×4×4 k-mesh, 8×8×8 k-mesh for the density of states, spin-polarised): 91 s on 16 vCPUs (AMD EPYC)."]}}